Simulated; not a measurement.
{"formula": "K2OsCdH6", "space_group": "P-3m1", "property": "Bader charges", "method": {"name": "r²SCAN, with Bader's analysis of the density", "program": "our DFT code", "known_error": "In our tests on over 100 crystals, our DFT code's and VASP's mean charges of an element differed by 0.01 e in the median, and by about 0.3 e at most, in perchlorates, where our DFT code's match a calculation with all the electrons."}, "notes": ["A Bader charge is not an oxidation state: in a salt it's usually smaller, and in an alloy it also counts how the atoms share the space.", "Our own script averages the atoms' charges, and gives any maximum of the density on a bond between two like atoms of a non-metal or metalloid to those atoms.", "The values leave out spin–orbit coupling.", "The remaining notes are on the crystal's structure and ground state.", "The gap in r²SCAN is typically 20 to 30% too narrow, by our tests."], "values": {"mean_charges_e": {"K": 0.82, "Os": 0.15, "Cd": 0.6, "H": -0.4}, "mean_basin_volumes_Å3": {"K": 22.7, "Os": 18.8, "Cd": 25.1, "H": 10.7}}, "structure": {"cell": {"a": 5.893, "c": 5.222}, "sites": [["K", "2d", "1/3", "2/3", 0.1932], ["Os", "1a", 0, 0, 0], ["Cd", "1b", 0, 0, 0.5], ["H", "6i", 0.1443, 0.8557, 0.8296]], "relaxed_in": "r²SCAN", "starting_structure": "a calculated one from the Alexandria database"}, "ground_state": {"method": "r²SCAN", "program": "our DFT code", "energy_above_hull_meV_per_atom": 6, "magnetic_order": "none"}, "notes_on_the_results": {"notes": ["The basins leave out 2% of the cell, where the density is under 0.001 electrons per bohr³."]}, "run_times": {"this_property": ["Our DFT code, r²SCAN single point with Bader charges (10 atoms, 336 k-points): 6 s on 4 vCPUs (AMD EPYC)."]}}